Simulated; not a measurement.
{"formula": "Ce2NpN2Se2", "space_group": "C2/m", "property": "electric field gradients and quadrupole couplings", "method": {"name": "r²SCAN", "program": "dft", "known_error": "In our tests on 74 crystals, none a known magnet or with a U, 83 quadrupole couplings lay typically 10% from the measured ones, but small ones can be far off, and in four salts with nearly degenerate d orbitals Fe's Mössbauer splittings were mostly 1.6 to 3 times too large."}, "notes": ["The gradients are for atoms at rest. Vzz is the tensor's principal value of largest size. A coupling is the size of eQVzz/h, for the isotope's tabulated quadrupole moment Q (Stone, IAEA, INDC(NDS)-0833, 2021).", "Spin–orbit coupling is left out, which can move the gradients at and beside Ce and Np. In our tests it moved some heavy elements' by next to nothing, and Bi's in Bi₂Se₃ by over half.", "The gradients are those of the magnetic state, whose order, uneven filling of the orbitals or slight distortion can give a site a gradient or an asymmetry that the structure's symmetry forbids. Where it makes a site's atoms differ, the largest is given. An NQR line leaves out the hyperfine field of that order, which would split it.", "The remaining notes are on the crystal's structure and ground state.", "r²SCAN leaves the 4f electron of trivalent Ce at the Fermi level, which can make an insulator a metal. A partly filled 4f shell has several states in r²SCAN, and a calculation can end in one that is up to 0.1 eV per atom above the lowest.", "A partly filled 5f shell has several states in r²SCAN, and a calculation can end in one that is up to 0.1 eV per atom above the lowest, with another gap and another ranking of the magnetic orders. In our tests, r²SCAN's volumes for metals with moments on uranium, plutonium or americium ran from 6% too small to 15% too large.", "The ground state's moments on neptunium are the spins alone, without the orbital moments that spin–orbit coupling brings. The real moments on neptunium, and their order, may be quite different, and in many such metals they vanish.", "DFT can miss strong correlation in the 5f bands of neptunium, so the real states at the Fermi level may be quite different.", "r²SCAN can give a metal moments that are too large, or that the real one lacks, and can choose the wrong order."], "caution": "Some of these results are doubtful; see the notes after them.", "structure": {"cell": {"a": 12.311, "b": 3.984, "c": 7.327, "beta": 121.74}, "sites": [["Ce", "4i", 0.1915, 0, 0.7478], ["Np", "2a", 0, 0, 0], ["N", "4i", 0.1894, 0, 0.0755], ["Se", "4i", 0.4309, 0, 0.6622]], "relaxed_in": "r²SCAN", "starting_structure": "a calculated one from the Alexandria database"}, "values": {"sites": {"Ce": {"Vzz_1e21_V_per_m2": null}, "Np": {"Vzz_1e21_V_per_m2": null}, "N": {"Vzz_1e21_V_per_m2": -0.65, "asymmetry": 0.25, "Vzz_axis": "along a (towards a neighbouring Np)", "isotope": "14N", "quadrupole_coupling_size_MHz": 0.321, "highest_NQR_line_MHz": 0.261}, "Se": {"Vzz_1e21_V_per_m2": 1.32, "asymmetry": 0.23}}}, "ground_state": {"method": "r²SCAN", "program": "dft", "energy_above_hull_meV_per_atom": 0, "magnetic_order": "ferromagnetic", "kind_of_order_is_decided_in_this_method": false}, "notes_on_the_results": {"notes": ["In 10²¹ V/m², Vzz comes out as +13.2 (asymmetry 0.07) at Ce and −49.2 (asymmetry 0.01) at Np. That isn't given as a value, since the f shell may be partly filled, and this calculation can't be relied on for which of its orbitals are filled.", "By Löwdin's projections, N's p orbital along the axis of Vzz holds 1.32 electrons, and the two across it 1.35 each on average. These counts move charge from anions to cations, so they compare only between sites with like neighbours, and to about 0.03 electron. In our tests an imbalance of under 0.2 electron followed the gradient poorly.", "At Se, a coarser mesh of k-points may change the gradient by up to a quarter, or by 0.04 × 10²¹ V/m² where it is small.", "The remaining notes are on the crystal's structure and ground state.", "The magnetic order is undecided, since the lowest states are too close to rank with confidence.", "The ground state's bands, in r²SCAN, touch or overlap only slightly, and that functional can close a real gap."]}, "run_times": {"this_property": ["r²SCAN single point with electric field gradients, 2 runs (7 atoms, spin-polarised): 6.7 min (1,323 k-points) and 8.8 min (2,673 k-points) on 16 vCPUs (Intel Xeon).", "r²SCAN single point (7 atoms, 640 k-points, spin-polarised): 2.9 min on 16 vCPUs (Intel Xeon).", "Together these used 4.9 vCPU-hours."]}}